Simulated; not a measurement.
{"formula": "Y3Al", "space_group": "Pm-3m", "property": "a calculation that gave no result", "of": {"calculation": "magnetocrystalline anisotropy", "settings": {"functional": "r2SCAN", "self-consistent": false}}, "method": {"name": "magnetocrystalline anisotropy, for the crystal as relaxed in r²SCAN", "program": "dft"}, "notes": ["The remaining notes are on the crystal's structure and ground state.", "A real form can lie above another if it is made at high pressure or temperature. DFT can also misrank two forms, as r²SCAN puts rutile above anatase, and hcp Co above bcc."], "caution": "The crystal's structure or ground state is in some doubt; see the notes after the results.", "structure": {"cell": {"a": 4.794}, "sites": [["Y", "3c", 0, 0.5, 0.5], ["Al", "1a", 0, 0, 0]], "relaxed_in": "r²SCAN", "starting_structure": "a calculated one from the Materials Project"}, "ground_state": {"method": "r²SCAN", "program": "dft", "energy_above_hull_meV_per_atom": 64, "magnetic_order": "ferromagnetic"}, "notes_on_the_results": {"notes": ["No orbital moments are given, since the spins' response to spin–orbit coupling could not be solved. By its cubic symmetry the crystal has no anisotropy of second order.", "The remaining notes are on the crystal's structure and ground state.", "Another structure of this formula, one from Alexandria in space group Immm, lies 30 meV per atom below the crystal.", "DFT often gives a metal weak moments that the real one lacks, so this one's may not be real."]}, "run_times": {"this_calculation": ["r²SCAN single point with force-theorem magnetic anisotropy, stopped by an error (4 atoms, 500 k-points, spin-polarised): 6 s on 16 vCPUs (AMD EPYC)."]}}